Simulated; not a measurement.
{"material": "amorphous Si₁O₁.₄₅N₀.₃₆ on 4H-SiC", "family": "amorphous insulators on GaN and silicon carbide", "design": {"channel": "4H-SiC", "host": "Si", "guest": null, "share": 0.3, "nitrogen": 0.2}, "what": "one periodic stack of amorphous Si₁O₁.₄₅N₀.₃₆ and 4H-SiC(0001), with two interfaces", "formula": "C120H24N16O66Si159", "method": "Quenched from the melt with the learned potential PET-MAD, and partly relaxed in r²SCAN with the channel's inner planes held. The barriers use this stack's line-up, HSE06 edges for the channel, and dielectric-dependent PBE0 edges for the vibrating glass. The channel is two mirrored halves, whose backs are capped with hydrogen and face each other across a gap.", "check_against_measurements": {"summary": "Barriers for holes were compared with 18 photoemission values from three groups, mostly of simple oxides on GaN. A change of insulator within one group's values was 0.63 eV off, against 1.03 eV for predicting no change, but among the metal oxides alone it was hardly better than predicting no change. Barriers for electrons failed the same check (1.6 eV off, no better than no change), and oxynitrides, the interface's own dipole and the other properties are unchecked.", "properties": {"barrier for holes": {"bar": "missed, with an error in a change of 0.63 eV, where 0.5 was allowed and predicting no change gives 1.03", "least_change_taken_as_resolved": "0.65 eV"}}, "failed": {"barrier for electrons": "an error in a change of 1.63 eV, against a bar of 0.50 and 1.60 for predicting no change"}}, "known_limit": "Against 12 measured cases on GaN and SiC, ten of this method's conduction edges were within about 0.8 eV, as often high as low. MgO's was about 3 eV too low, and that of an oxide of Al and Ti 1.5 eV too high. So a change in the barrier for electrons between insulators was no better than predicting none.", "caveats": ["By our own rule, a cell is partly crystallised if its cations' strongest Bragg peak is over half a perfect crystal's. Glassy ones have 0.15 to 0.4 of it, and some lie between.", "The hybrid's gaps of these glasses can miss those of real films by about 2 eV either way. Silica's is 9.9 eV against a measured 8.9 (Afanas'ev and Stesmans, 2000), and MgO's barriers on GaN are 2.3 eV for holes and 0.1 for electrons, against a measured 1.2 and 2.8 (Supardan and colleagues, 2019)."], "against_photoemission": "This very pair wasn't compared. In the check's SiO₂ on 4H-SiC, the insulator's conduction edge over the channel's valence edge is 0.13 eV above one group's measured value, and the barrier for holes is 0.88 eV above one group's measured value. Nitrogen moves the valence edge, and this design may miss by another amount.", "quench_ps": 13.8, "partly_crystallised": false, "strongest_bragg_peak_of_the_cations": 0.295, "barriers_ev": {"electrons": 1.817, "holes": 2.448}, "r2scan_gap_at_one_k_point_ev": 1.139, "largest_force_left_ev_angstrom": 0.036, "structure_from_learned_potential": {"lattice_angstrom": [[9.228, 5.328, 0.0], [-9.228, 5.328, 0.0], [0.0, 0.0, 43.977]], "sites_fractional": [["Si", 0.0006, 0.5033, 0.6206], ["Si", 0.1673, 0.8357, 0.6224], ["Si", 0.002, 0.0088, 0.6228], ["Si", 0.1679, 0.3429, 0.6217], ["Si", 0.332, 0.6703, 0.6207], ["Si", 0.3301, 0.1722, 0.6248], ["Si", 0.5043, 0.5195, 0.6287], ["Si", 0.678, 0.8438, 0.6229], ["Si", 0.5001, 0.002, 0.6226], ["Si", 0.6651, 0.3315, 0.6225], ["Si", 0.8321, 0.6626, 0.6238], ["Si", 0.8328, 0.1705, 0.6217], ["C", 0.1661, 0.671, 0.6067], ["C", 0.3338, 0.0057, 0.6094], ["C", 0.167, 0.1728, 0.609], ["C", 0.338, 0.5058, 0.6088], ["C", 0.5042, 0.8365, 0.6092], ["C", 0.4997, 0.3429, 0.6127], ["C", 0.6697, 0.6723, 0.6103], ["C", 0.8383, 0.0072, 0.6076], ["C", 0.665, 0.1671, 0.6074], ["C", 0.8316, 0.4991, 0.6082], ["C", 0.9984, 0.8367, 0.6106], ["C", 0.9991, 0.3357, 0.6075], ["Si", 0.1665, 0.6675, 0.5649], ["Si", 0.3337, 0.0014, 0.5662], ["Si", 0.1665, 0.1675, 0.5658], ["Si", 0.3353, 0.5009, 0.566], ["Si", 0.5011, 0.8339, 0.5659], ["Si", 0.4996, 0.3359, 0.5674], ["Si", 0.6663, 0.6668, 0.5666], ["Si", 0.8343, 0.0011, 0.5652], ["Si", 0.6663, 0.1665, 0.5653], ["Si", 0.8328, 0.4995, 0.5655], ["Si", 0.9992, 0.8338, 0.5664], ["Si", 0.9996, 0.3334, 0.5652], ["C", 0.1667, 0.5, 0.5517], ["C", 0.3333, 0.8333, 0.5517], ["C", 0.1667, 1.0, 0.5517], ["C", 0.3333, 0.3333, 0.5517], ["C", 0.5, 0.6667, 0.5517], ["C", 0.5, 0.1667, 0.5517], ["C", 0.6667, 0.5, 0.5517], ["C", 0.8333, 0.8333, 0.5517], ["C", 0.6667, 1.0, 0.5517], ["C", 0.8333, 0.3333, 0.5517], ["C", 0.0, 0.6667, 0.5517], ["C", 0.0, 0.1667, 0.5517], ["Si", 0.1667, 0.5, 0.5086], ["Si", 0.3333, 0.8333, 0.5086], ["Si", 0.1667, 1.0, 0.5086], ["Si", 0.3333, 0.3333, 0.5086], ["Si", 0.5, 0.6667, 0.5086], ["Si", 0.5, 0.1667, 0.5086], ["Si", 0.6667, 0.5, 0.5086], ["Si", 0.8333, 0.8333, 0.5086], ["Si", 0.6667, 1.0, 0.5086], ["Si", 0.8333, 0.3333, 0.5086], ["Si", 0.0, 0.6667, 0.5086], ["Si", 0.0, 0.1667, 0.5086], ["C", 0.1667, 0.6667, 0.4943], ["C", 0.3333, 0.0, 0.4943], ["C", 0.1667, 0.1667, 0.4943], ["C", 0.3333, 0.5, 0.4943], ["C", 0.5, 0.8333, 0.4943], ["C", 0.5, 0.3333, 0.4943], ["C", 0.6667, 0.6667, 0.4943], ["C", 0.8333, 0.0, 0.4943], ["C", 0.6667, 0.1667, 0.4943], ["C", 0.8333, 0.5, 0.4943], ["C", 0.0, 0.8333, 0.4943], ["C", 0.0, 0.3333, 0.4943], ["Si", 0.1667, 0.6667, 0.4514], ["Si", 0.3333, 0.0, 0.4514], ["Si", 0.1667, 0.1667, 0.4514], ["Si", 0.3333, 0.5, 0.4514], ["Si", 0.5, 0.8333, 0.4514], ["Si", 0.5, 0.3333, 0.4514], ["Si", 0.6667, 0.6667, 0.4514], ["Si", 0.8333, 0.0, 0.4514], ["Si", 0.6667, 0.1667, 0.4514], ["Si", 0.8333, 0.5, 0.4514], ["Si", 0.0, 0.8333, 0.4514], ["Si", 0.0, 0.3333, 0.4514], ["C", 1.0, 0.5, 0.4372], ["C", 0.1667, 0.8333, 0.4372], ["C", 0.0, 0.0, 0.4372], ["C", 0.1667, 0.3333, 0.4372], ["C", 0.3333, 0.6667, 0.4372], ["C", 0.3333, 0.1667, 0.4372], ["C", 0.5, 0.5, 0.4372], ["C", 0.6667, 0.8333, 0.4372], ["C", 0.5, 1.0, 0.4372], ["C", 0.6667, 0.3333, 0.4372], ["C", 0.8333, 0.6667, 0.4372], ["C", 0.8333, 0.1667, 0.4372], ["Si", 1.0, 0.5, 0.3941], ["Si", 0.1667, 0.8333, 0.3941], ["Si", 0.0, 0.0, 0.3941], ["Si", 0.1667, 0.3333, 0.3941], ["Si", 0.3333, 0.6667, 0.3941], ["Si", 0.3333, 0.1667, 0.3941], ["Si", 0.5, 0.5, 0.3941], ["Si", 0.6667, 0.8333, 0.3941], ["Si", 0.5, 1.0, 0.3941], ["Si", 0.6667, 0.3333, 0.3941], ["Si", 0.8333, 0.6667, 0.3941], ["Si", 0.8333, 0.1667, 0.3941], ["C", 0.1667, 0.6667, 0.3798], ["C", 0.3333, 0.0, 0.3798], ["C", 0.1667, 0.1667, 0.3798], ["C", 0.3333, 0.5, 0.3798], ["C", 0.5, 0.8333, 0.3798], ["C", 0.5, 0.3333, 0.3798], ["C", 0.6667, 0.6667, 0.3798], ["C", 0.8333, 0.0, 0.3798], ["C", 0.6667, 0.1667, 0.3798], ["C", 0.8333, 0.5, 0.3798], ["C", 0.0, 0.8333, 0.3798], ["C", 0.0, 0.3333, 0.3798], ["H", 0.1667, 0.6667, 0.3555], ["H", 0.3333, 0.0, 0.3555], ["H", 0.1667, 0.1667, 0.3555], ["H", 0.3333, 0.5, 0.3555], ["H", 0.5, 0.8333, 0.3555], ["H", 0.5, 0.3333, 0.3555], ["H", 0.6667, 0.6667, 0.3555], ["H", 0.8333, 0.0, 0.3555], ["H", 0.6667, 0.1667, 0.3555], ["H", 0.8333, 0.5, 0.3555], ["H", 0.0, 0.8333, 0.3555], ["H", 0.0, 0.3333, 0.3555], ["Si", 0.0021, 0.5008, 0.0026], ["Si", 0.1667, 0.8356, 0.0004], ["Si", 0.9955, 0.9955, 0.0008], ["Si", 0.1689, 0.3329, 0.9985], ["Si", 0.3312, 0.6773, 0.9961], ["Si", 0.3255, 0.1635, 0.9957], ["Si", 0.5026, 0.4962, 0.9975], ["Si", 0.6562, 0.8238, 0.9998], ["Si", 0.5142, 0.0029, 0.9996], ["Si", 0.6681, 0.3345, 0.0012], ["Si", 0.8358, 0.6642, 0.0007], ["Si", 0.8387, 0.1728, 0.001], ["C", 0.1681, 0.6692, 0.0142], ["C", 0.3398, 0.0022, 0.0116], ["C", 0.1625, 0.1646, 0.0142], ["C", 0.3365, 0.5061, 0.0105], ["C", 0.4971, 0.8316, 0.0147], ["C", 0.4973, 0.33, 0.013], ["C", 0.6675, 0.6638, 0.0134], ["C", 0.827, 0.9969, 0.0132], ["C", 0.6712, 0.1704, 0.015], ["C", 0.8343, 0.4997, 0.0163], ["C", 0.0, 0.8325, 0.0149], ["C", 0.0052, 0.3352, 0.0146], ["Si", 0.168, 0.6675, 0.0572], ["Si", 0.3351, 0.0012, 0.056], ["Si", 0.1662, 0.1665, 0.0568], ["Si", 0.3343, 0.5018, 0.0556], ["Si", 0.4987, 0.8325, 0.0572], ["Si", 0.4988, 0.3325, 0.0564], ["Si", 0.6665, 0.6657, 0.0569], ["Si", 0.8319, 0.9993, 0.0569], ["Si", 0.667, 0.1672, 0.0577], ["Si", 0.8332, 0.5, 0.0582], ["Si", 0.0001, 0.8331, 0.0576], ["Si", 0.0012, 0.3333, 0.0575], ["C", 0.1667, 0.5, 0.0714], ["C", 0.3333, 0.8333, 0.0714], ["C", 0.1667, 1.0, 0.0714], ["C", 0.3333, 0.3333, 0.0714], ["C", 0.5, 0.6667, 0.0714], ["C", 0.5, 0.1667, 0.0714], ["C", 0.6667, 0.5, 0.0714], ["C", 0.8333, 0.8333, 0.0714], ["C", 0.6667, 1.0, 0.0714], ["C", 0.8333, 0.3333, 0.0714], ["C", 0.0, 0.6667, 0.0714], ["C", 0.0, 0.1667, 0.0714], ["Si", 0.1667, 0.5, 0.1145], ["Si", 0.3333, 0.8333, 0.1145], ["Si", 0.1667, 1.0, 0.1145], ["Si", 0.3333, 0.3333, 0.1145], ["Si", 0.5, 0.6667, 0.1145], ["Si", 0.5, 0.1667, 0.1145], ["Si", 0.6667, 0.5, 0.1145], ["Si", 0.8333, 0.8333, 0.1145], ["Si", 0.6667, 1.0, 0.1145], ["Si", 0.8333, 0.3333, 0.1145], ["Si", 0.0, 0.6667, 0.1145], ["Si", 0.0, 0.1667, 0.1145], ["C", 0.1667, 0.6667, 0.1288], ["C", 0.3333, 0.0, 0.1288], ["C", 0.1667, 0.1667, 0.1288], ["C", 0.3333, 0.5, 0.1288], ["C", 0.5, 0.8333, 0.1288], ["C", 0.5, 0.3333, 0.1288], ["C", 0.6667, 0.6667, 0.1288], ["C", 0.8333, 0.0, 0.1288], ["C", 0.6667, 0.1667, 0.1288], ["C", 0.8333, 0.5, 0.1288], ["C", 0.0, 0.8333, 0.1288], ["C", 0.0, 0.3333, 0.1288], ["Si", 0.1667, 0.6667, 0.1718], ["Si", 0.3333, 0.0, 0.1718], ["Si", 0.1667, 0.1667, 0.1718], ["Si", 0.3333, 0.5, 0.1718], ["Si", 0.5, 0.8333, 0.1718], ["Si", 0.5, 0.3333, 0.1718], ["Si", 0.6667, 0.6667, 0.1718], ["Si", 0.8333, 0.0, 0.1718], ["Si", 0.6667, 0.1667, 0.1718], ["Si", 0.8333, 0.5, 0.1718], ["Si", 0.0, 0.8333, 0.1718], ["Si", 0.0, 0.3333, 0.1718], ["C", 1.0, 0.5, 0.186], ["C", 0.1667, 0.8333, 0.186], ["C", 0.0, 0.0, 0.186], ["C", 0.1667, 0.3333, 0.186], ["C", 0.3333, 0.6667, 0.186], ["C", 0.3333, 0.1667, 0.186], ["C", 0.5, 0.5, 0.186], ["C", 0.6667, 0.8333, 0.186], ["C", 0.5, 1.0, 0.186], ["C", 0.6667, 0.3333, 0.186], ["C", 0.8333, 0.6667, 0.186], ["C", 0.8333, 0.1667, 0.186], ["Si", 1.0, 0.5, 0.229], ["Si", 0.1667, 0.8333, 0.229], ["Si", 0.0, 0.0, 0.229], ["Si", 0.1667, 0.3333, 0.229], ["Si", 0.3333, 0.6667, 0.229], ["Si", 0.3333, 0.1667, 0.229], ["Si", 0.5, 0.5, 0.229], ["Si", 0.6667, 0.8333, 0.229], ["Si", 0.5, 1.0, 0.229], ["Si", 0.6667, 0.3333, 0.229], ["Si", 0.8333, 0.6667, 0.229], ["Si", 0.8333, 0.1667, 0.229], ["C", 0.1667, 0.6667, 0.2434], ["C", 0.3333, 0.0, 0.2434], ["C", 0.1667, 0.1667, 0.2434], ["C", 0.3333, 0.5, 0.2434], ["C", 0.5, 0.8333, 0.2434], ["C", 0.5, 0.3333, 0.2434], ["C", 0.6667, 0.6667, 0.2434], ["C", 0.8333, 0.0, 0.2434], ["C", 0.6667, 0.1667, 0.2434], ["C", 0.8333, 0.5, 0.2434], ["C", 0.0, 0.8333, 0.2434], ["C", 0.0, 0.3333, 0.2434], ["H", 0.1667, 0.6667, 0.2677], ["H", 0.3333, 0.0, 0.2677], ["H", 0.1667, 0.1667, 0.2677], ["H", 0.3333, 0.5, 0.2677], ["H", 0.5, 0.8333, 0.2677], ["H", 0.5, 0.3333, 0.2677], ["H", 0.6667, 0.6667, 0.2677], ["H", 0.8333, 0.0, 0.2677], ["H", 0.6667, 0.1667, 0.2677], ["H", 0.8333, 0.5, 0.2677], ["H", 0.0, 0.8333, 0.2677], ["H", 0.0, 0.3333, 0.2677], ["Si", 0.5722, 0.6689, 0.6991], ["N", 0.2931, 0.8086, 0.7085], ["O", 0.1316, 0.8765, 0.8569], ["O", 0.0347, 0.5537, 0.7577], ["Si", 0.2166, 0.8087, 0.8299], ["O", 0.8781, 0.803, 0.8155], ["O", 0.9874, 0.0326, 0.8585], ["O", 0.5723, 0.0049, 0.9639], ["O", 0.6249, 0.4728, 0.9032], ["O", 0.4979, 0.0837, 0.8673], ["O", 0.2105, 0.4842, 0.8174], ["Si", 0.1793, 0.1253, 0.6889], ["N", 0.8805, 0.6426, 0.8686], ["N", 0.5079, 0.6371, 0.9132], ["Si", 0.4952, 0.7587, 0.9365], ["O", 0.1591, 0.7857, 0.7952], ["Si", 0.4114, 0.8243, 0.6797], ["O", 0.1698, 0.3731, 0.6582], ["Si", 0.6813, 0.3224, 0.7323], ["O", 0.6523, 0.1297, 0.9147], ["O", 0.1684, 0.8334, 0.659], ["O", 0.7583, 0.3225, 0.7646], ["O", 0.8676, 0.4915, 0.9166], ["Si", 0.155, 0.8312, 0.6961], ["O", 0.746, 0.0753, 0.7684], ["Si", 0.2205, 0.2367, 0.9391], ["O", 0.6606, 0.2967, 0.6589], ["O", 0.8459, 0.0314, 0.7139], ["O", 0.1528, 0.0304, 0.8124], ["O", 0.6977, 0.3526, 0.964], ["Si", 0.2798, 0.4416, 0.7901], ["O", 0.4648, 0.9973, 0.7452], ["Si", 0.6998, 0.1806, 0.7873], ["O", 0.7445, 0.7184, 0.7038], ["O", 0.969, 0.9627, 0.9645], ["Si", 0.8276, 0.6289, 0.6968], ["O", 0.9398, 0.7452, 0.7624], ["O", 0.7499, 0.4747, 0.7146], ["N", 0.5186, 0.1357, 0.7953], ["Si", 0.1553, 0.5091, 0.8496], ["O", 0.8637, 0.1765, 0.8788], ["N", 0.4634, 0.5466, 0.7938], ["O", 0.2402, 0.4896, 0.7588], ["Si", 0.7186, 0.0771, 0.9417], ["O", 0.982, 0.4015, 0.8474], ["O", 0.7346, 0.347, 0.8678], ["Si", 0.1306, 0.0307, 0.8479], ["N", 0.4903, 0.8464, 0.9005], ["O", 0.706, 0.7727, 0.7689], ["N", 0.5269, 0.8063, 0.7041], ["Si", 0.09, 0.4488, 0.7428], ["O", 0.9567, 0.8548, 0.909], ["Si", 0.8433, 0.022, 0.6775], ["O", 0.5155, 0.4872, 0.9604], ["O", 0.3571, 0.9698, 0.9215], ["Si", 0.7678, 0.4842, 0.8887], ["O", 0.8377, 0.6388, 0.9634], ["Si", 0.8375, 0.6468, 0.8312], ["Si", 0.2483, 0.8112, 0.9371], ["Si", 0.534, 0.6627, 0.7638], ["O", 0.6655, 0.5482, 0.8295], ["O", 0.1293, 0.7353, 0.9086], ["O", 0.8478, 0.1889, 0.9634], ["O", 0.9918, 0.5028, 0.9654], ["Si", 0.0071, 0.1642, 0.8818], ["O", 0.1637, 0.9816, 0.7043], ["Si", 0.0086, 0.6581, 0.7798], ["O", 0.1459, 0.3083, 0.8667], ["O", 0.2985, 0.1683, 0.6613], ["N", 0.5077, 0.9965, 0.6622], ["N", 0.3141, 0.6674, 0.6592], ["Si", 0.4286, 0.1121, 0.7615], ["O", 0.5175, 0.5681, 0.6662], ["Si", 0.4322, 0.8398, 0.734], ["O", 0.9802, 0.2781, 0.747], ["Si", 0.8464, 0.4958, 0.9525], ["O", 0.2853, 0.5737, 0.8748], ["O", 0.7832, 0.9776, 0.9261], ["O", 0.3891, 0.9013, 0.8284], ["O", 0.1507, 0.6597, 0.8463], ["O", 0.9962, 0.704, 0.7052], ["Si", 0.4964, 0.0099, 0.9002], ["O", 0.721, 0.8702, 0.6597], ["Si", 0.8235, 0.2704, 0.8554], ["O", 0.0183, 0.506, 0.6574], ["Si", 0.5228, 0.5617, 0.8305], ["N", 0.7179, 0.1593, 0.8262], ["O", 0.0004, 0.036, 0.6624], ["Si", 0.9363, 0.9738, 0.9297], ["N", 0.2963, 0.1609, 0.9588], ["Si", 0.5253, 0.0717, 0.8312], ["O", 0.2716, 0.1545, 0.8645], ["O", 0.5411, 0.7014, 0.8497], ["Si", 0.5034, 0.4839, 0.9238], ["Si", 0.8892, 0.1031, 0.7486], ["O", 0.2617, 0.0714, 0.7611], ["O", 0.9021, 0.573, 0.8082], ["Si", 0.1602, 0.5093, 0.6728], ["Si", 0.4555, 0.6914, 0.8817], ["O", 0.4536, 0.7604, 0.763], ["O", 0.512, 0.2589, 0.7407], ["N", 0.9718, 0.0187, 0.7681], ["N", 0.0638, 0.1374, 0.9157], ["N", 0.3425, 0.346, 0.9113], ["Si", 0.3024, 0.3148, 0.8746], ["O", 0.6892, 0.2021, 0.7102], ["O", 0.1279, 0.4938, 0.708], ["N", 0.3354, 0.723, 0.9552], ["O", 0.1615, 0.2286, 0.7101], ["N", 0.8145, 0.1527, 0.6612], ["Si", 0.6636, 0.1592, 0.6749], ["Si", 0.0217, 0.7709, 0.8896], ["O", 0.4115, 0.4197, 0.8492], ["O", 0.1534, 0.8277, 0.9634], ["O", 0.5075, 0.5788, 0.7311], ["O", 0.6156, 0.7874, 0.9633], ["Si", 0.8723, 0.8366, 0.7789], ["Si", 0.1506, 0.1031, 0.78], ["O", 0.822, 0.6249, 0.6596], ["O", 0.17, 0.3303, 0.9612], ["O", 0.2176, 0.2709, 0.7878]]}, "structure_after_r2scan": {"lattice_angstrom": [[9.228, 5.328, 0.0], [-9.228, 5.328, 0.0], [0.0, 0.0, 43.977]], "sites_fractional": [["Si", 0.0, 0.5013, 0.6211], ["Si", 0.1664, 0.8334, 0.6227], ["Si", 0.0013, 0.0063, 0.6228], ["Si", 0.1672, 0.3408, 0.6219], ["Si", 0.331, 0.6677, 0.6211], ["Si", 0.3287, 0.1695, 0.6251], ["Si", 0.5035, 0.5161, 0.6287], ["Si", 0.6771, 0.841, 0.6233], ["Si", 0.4987, 0.9993, 0.6231], ["Si", 0.6645, 0.3294, 0.623], ["Si", 0.8312, 0.66, 0.6242], ["Si", 0.8324, 0.1686, 0.6221], ["C", 0.1655, 0.6693, 0.607], ["C", 0.3328, 0.0036, 0.6098], ["C", 0.1663, 0.171, 0.6092], ["C", 0.3374, 0.5037, 0.6089], ["C", 0.5034, 0.8344, 0.6095], ["C", 0.4991, 0.3402, 0.613], ["C", 0.6693, 0.6701, 0.6105], ["C", 0.8375, 0.0051, 0.6079], ["C", 0.6644, 0.1651, 0.6078], ["C", 0.8311, 0.497, 0.6085], ["C", 0.9978, 0.8345, 0.6109], ["C", 0.9985, 0.3339, 0.6077], ["Si", 0.1663, 0.6671, 0.5651], ["Si", 0.3335, 0.001, 0.5663], ["Si", 0.1664, 0.1673, 0.566], ["Si", 0.3351, 0.5005, 0.5661], ["Si", 0.5009, 0.8334, 0.5661], ["Si", 0.4995, 0.3353, 0.5674], ["Si", 0.6663, 0.6665, 0.5667], ["Si", 0.8343, 0.0009, 0.5654], ["Si", 0.6662, 0.1661, 0.5655], ["Si", 0.8327, 0.499, 0.5658], ["Si", 0.9991, 0.8333, 0.5665], ["Si", 0.9993, 0.3329, 0.5654], ["C", 0.1667, 0.5, 0.5517], ["C", 0.3333, 0.8333, 0.5517], ["C", 0.1667, 1.0, 0.5517], ["C", 0.3333, 0.3333, 0.5517], ["C", 0.5, 0.6667, 0.5517], ["C", 0.5, 0.1667, 0.5517], ["C", 0.6667, 0.5, 0.5517], ["C", 0.8333, 0.8333, 0.5517], ["C", 0.6667, 1.0, 0.5517], ["C", 0.8333, 0.3333, 0.5517], ["C", 0.0, 0.6667, 0.5517], ["C", 0.0, 0.1667, 0.5517], ["Si", 0.1667, 0.5, 0.5086], ["Si", 0.3333, 0.8333, 0.5086], ["Si", 0.1667, 1.0, 0.5086], ["Si", 0.3333, 0.3333, 0.5086], ["Si", 0.5, 0.6667, 0.5086], ["Si", 0.5, 0.1667, 0.5086], ["Si", 0.6667, 0.5, 0.5086], ["Si", 0.8333, 0.8333, 0.5086], ["Si", 0.6667, 1.0, 0.5086], ["Si", 0.8333, 0.3333, 0.5086], ["Si", 0.0, 0.6667, 0.5086], ["Si", 0.0, 0.1667, 0.5086], ["C", 0.1667, 0.6667, 0.4943], ["C", 0.3333, 0.0, 0.4943], ["C", 0.1667, 0.1667, 0.4943], ["C", 0.3333, 0.5, 0.4943], ["C", 0.5, 0.8333, 0.4943], ["C", 0.5, 0.3333, 0.4943], ["C", 0.6667, 0.6667, 0.4943], ["C", 0.8333, 0.0, 0.4943], ["C", 0.6667, 0.1667, 0.4943], ["C", 0.8333, 0.5, 0.4943], ["C", 0.0, 0.8333, 0.4943], ["C", 0.0, 0.3333, 0.4943], ["Si", 0.1667, 0.6667, 0.4514], ["Si", 0.3333, 0.0, 0.4514], ["Si", 0.1667, 0.1667, 0.4514], ["Si", 0.3333, 0.5, 0.4514], ["Si", 0.5, 0.8333, 0.4514], ["Si", 0.5, 0.3333, 0.4514], ["Si", 0.6667, 0.6667, 0.4514], ["Si", 0.8333, 0.0, 0.4514], ["Si", 0.6667, 0.1667, 0.4514], ["Si", 0.8333, 0.5, 0.4514], ["Si", 0.0, 0.8333, 0.4514], ["Si", 0.0, 0.3333, 0.4514], ["C", 1.0, 0.5, 0.4372], ["C", 0.1667, 0.8333, 0.4372], ["C", 0.0, 0.0, 0.4372], ["C", 0.1667, 0.3333, 0.4372], ["C", 0.3333, 0.6667, 0.4372], ["C", 0.3333, 0.1667, 0.4372], ["C", 0.5, 0.5, 0.4372], ["C", 0.6667, 0.8333, 0.4372], ["C", 0.5, 1.0, 0.4372], ["C", 0.6667, 0.3333, 0.4372], ["C", 0.8333, 0.6667, 0.4372], ["C", 0.8333, 0.1667, 0.4372], ["Si", 1.0, 0.5, 0.3941], ["Si", 0.1667, 0.8333, 0.3941], ["Si", 0.0, 0.0, 0.3941], ["Si", 0.1667, 0.3333, 0.3941], ["Si", 0.3333, 0.6667, 0.3941], ["Si", 0.3333, 0.1667, 0.3941], ["Si", 0.5, 0.5, 0.3941], ["Si", 0.6667, 0.8333, 0.3941], ["Si", 0.5, 1.0, 0.3941], ["Si", 0.6667, 0.3333, 0.3941], ["Si", 0.8333, 0.6667, 0.3941], ["Si", 0.8333, 0.1667, 0.3941], ["C", 0.1667, 0.6667, 0.3798], ["C", 0.3333, 0.0, 0.3798], ["C", 0.1667, 0.1667, 0.3798], ["C", 0.3333, 0.5, 0.3798], ["C", 0.5, 0.8333, 0.3798], ["C", 0.5, 0.3333, 0.3798], ["C", 0.6667, 0.6667, 0.3798], ["C", 0.8333, 0.0, 0.3798], ["C", 0.6667, 0.1667, 0.3798], ["C", 0.8333, 0.5, 0.3798], ["C", 0.0, 0.8333, 0.3798], ["C", 0.0, 0.3333, 0.3798], ["H", 0.1667, 0.6667, 0.3555], ["H", 0.3333, 0.0, 0.3555], ["H", 0.1667, 0.1667, 0.3555], ["H", 0.3333, 0.5, 0.3555], ["H", 0.5, 0.8333, 0.3555], ["H", 0.5, 0.3333, 0.3555], ["H", 0.6667, 0.6667, 0.3555], ["H", 0.8333, 0.0, 0.3555], ["H", 0.6667, 0.1667, 0.3555], ["H", 0.8333, 0.5, 0.3555], ["H", 0.0, 0.8333, 0.3555], ["H", 0.0, 0.3333, 0.3555], ["Si", 0.0013, 0.4991, 0.0028], ["Si", 0.1661, 0.8336, 0.0006], ["Si", 0.9945, 0.9935, 0.0011], ["Si", 0.1676, 0.3304, 0.9988], ["Si", 0.3305, 0.6742, 0.9967], ["Si", 0.3244, 0.1612, 0.9963], ["Si", 0.5016, 0.4943, 0.9979], ["Si", 0.6555, 0.8222, 0.0002], ["Si", 0.5126, 0.0007, 1.0], ["Si", 0.6674, 0.3327, 0.0015], ["Si", 0.835, 0.6627, 0.001], ["Si", 0.8374, 0.1704, 0.0011], ["C", 0.1672, 0.6673, 0.0144], ["C", 0.3388, 0.0001, 0.0119], ["C", 0.1614, 0.1626, 0.0145], ["C", 0.3355, 0.5034, 0.0107], ["C", 0.4964, 0.8299, 0.0149], ["C", 0.4968, 0.3284, 0.0132], ["C", 0.6668, 0.6622, 0.0135], ["C", 0.8266, 0.9953, 0.0133], ["C", 0.6702, 0.1686, 0.0151], ["C", 0.8336, 0.4981, 0.0165], ["C", 0.9997, 0.831, 0.015], ["C", 0.0043, 0.3335, 0.0147], ["Si", 0.1678, 0.6671, 0.0572], ["Si", 0.3351, 0.0007, 0.0561], ["Si", 0.1657, 0.166, 0.0568], ["Si", 0.334, 0.5013, 0.0557], ["Si", 0.4985, 0.8321, 0.0573], ["Si", 0.4988, 0.3321, 0.0564], ["Si", 0.6665, 0.6654, 0.0569], ["Si", 0.8316, 0.999, 0.0569], ["Si", 0.6668, 0.1669, 0.0576], ["Si", 0.8331, 0.4998, 0.0582], ["Si", 0.0, 0.8328, 0.0575], ["Si", 0.001, 0.3329, 0.0574], ["C", 0.1667, 0.5, 0.0714], ["C", 0.3333, 0.8333, 0.0714], ["C", 0.1667, 1.0, 0.0714], ["C", 0.3333, 0.3333, 0.0714], ["C", 0.5, 0.6667, 0.0714], ["C", 0.5, 0.1667, 0.0714], ["C", 0.6667, 0.5, 0.0714], ["C", 0.8333, 0.8333, 0.0714], ["C", 0.6667, 1.0, 0.0714], ["C", 0.8333, 0.3333, 0.0714], ["C", 0.0, 0.6667, 0.0714], ["C", 0.0, 0.1667, 0.0714], ["Si", 0.1667, 0.5, 0.1145], ["Si", 0.3333, 0.8333, 0.1145], ["Si", 0.1667, 1.0, 0.1145], ["Si", 0.3333, 0.3333, 0.1145], ["Si", 0.5, 0.6667, 0.1145], ["Si", 0.5, 0.1667, 0.1145], ["Si", 0.6667, 0.5, 0.1145], ["Si", 0.8333, 0.8333, 0.1145], ["Si", 0.6667, 1.0, 0.1145], ["Si", 0.8333, 0.3333, 0.1145], ["Si", 0.0, 0.6667, 0.1145], ["Si", 0.0, 0.1667, 0.1145], ["C", 0.1667, 0.6667, 0.1288], ["C", 0.3333, 0.0, 0.1288], ["C", 0.1667, 0.1667, 0.1288], ["C", 0.3333, 0.5, 0.1288], ["C", 0.5, 0.8333, 0.1288], ["C", 0.5, 0.3333, 0.1288], ["C", 0.6667, 0.6667, 0.1288], ["C", 0.8333, 0.0, 0.1288], ["C", 0.6667, 0.1667, 0.1288], ["C", 0.8333, 0.5, 0.1288], ["C", 0.0, 0.8333, 0.1288], ["C", 0.0, 0.3333, 0.1288], ["Si", 0.1667, 0.6667, 0.1718], ["Si", 0.3333, 0.0, 0.1718], ["Si", 0.1667, 0.1667, 0.1718], ["Si", 0.3333, 0.5, 0.1718], ["Si", 0.5, 0.8333, 0.1718], ["Si", 0.5, 0.3333, 0.1718], ["Si", 0.6667, 0.6667, 0.1718], ["Si", 0.8333, 0.0, 0.1718], ["Si", 0.6667, 0.1667, 0.1718], ["Si", 0.8333, 0.5, 0.1718], ["Si", 0.0, 0.8333, 0.1718], ["Si", 0.0, 0.3333, 0.1718], ["C", 1.0, 0.5, 0.186], ["C", 0.1667, 0.8333, 0.186], ["C", 0.0, 0.0, 0.186], ["C", 0.1667, 0.3333, 0.186], ["C", 0.3333, 0.6667, 0.186], ["C", 0.3333, 0.1667, 0.186], ["C", 0.5, 0.5, 0.186], ["C", 0.6667, 0.8333, 0.186], ["C", 0.5, 1.0, 0.186], ["C", 0.6667, 0.3333, 0.186], ["C", 0.8333, 0.6667, 0.186], ["C", 0.8333, 0.1667, 0.186], ["Si", 1.0, 0.5, 0.229], ["Si", 0.1667, 0.8333, 0.229], ["Si", 0.0, 0.0, 0.229], ["Si", 0.1667, 0.3333, 0.229], ["Si", 0.3333, 0.6667, 0.229], ["Si", 0.3333, 0.1667, 0.229], ["Si", 0.5, 0.5, 0.229], ["Si", 0.6667, 0.8333, 0.229], ["Si", 0.5, 1.0, 0.229], ["Si", 0.6667, 0.3333, 0.229], ["Si", 0.8333, 0.6667, 0.229], ["Si", 0.8333, 0.1667, 0.229], ["C", 0.1667, 0.6667, 0.2434], ["C", 0.3333, 0.0, 0.2434], ["C", 0.1667, 0.1667, 0.2434], ["C", 0.3333, 0.5, 0.2434], ["C", 0.5, 0.8333, 0.2434], ["C", 0.5, 0.3333, 0.2434], ["C", 0.6667, 0.6667, 0.2434], ["C", 0.8333, 0.0, 0.2434], ["C", 0.6667, 0.1667, 0.2434], ["C", 0.8333, 0.5, 0.2434], ["C", 0.0, 0.8333, 0.2434], ["C", 0.0, 0.3333, 0.2434], ["H", 0.1667, 0.6667, 0.2677], ["H", 0.3333, 0.0, 0.2677], ["H", 0.1667, 0.1667, 0.2677], ["H", 0.3333, 0.5, 0.2677], ["H", 0.5, 0.8333, 0.2677], ["H", 0.5, 0.3333, 0.2677], ["H", 0.6667, 0.6667, 0.2677], ["H", 0.8333, 0.0, 0.2677], ["H", 0.6667, 0.1667, 0.2677], ["H", 0.8333, 0.5, 0.2677], ["H", 0.0, 0.8333, 0.2677], ["H", 0.0, 0.3333, 0.2677], ["Si", 0.5699, 0.6613, 0.6994], ["N", 0.2923, 0.8052, 0.709], ["O", 0.1285, 0.8667, 0.857], ["O", 0.0316, 0.5432, 0.7583], ["Si", 0.2147, 0.7989, 0.8304], ["O", 0.8758, 0.7945, 0.8159], ["O", 0.9855, 0.0232, 0.8588], ["O", 0.5717, 0.0009, 0.9644], ["O", 0.6223, 0.4642, 0.9037], ["O", 0.4957, 0.0768, 0.8676], ["O", 0.2087, 0.4741, 0.8179], ["Si", 0.1747, 0.1187, 0.6887], ["N", 0.8772, 0.6347, 0.8689], ["N", 0.5071, 0.6305, 0.9136], ["Si", 0.4925, 0.7509, 0.9368], ["O", 0.1573, 0.7742, 0.7957], ["Si", 0.4101, 0.8196, 0.6801], ["O", 0.168, 0.3684, 0.6585], ["Si", 0.6788, 0.3155, 0.7328], ["O", 0.6495, 0.1228, 0.915], ["O", 0.1687, 0.8284, 0.6593], ["O", 0.7551, 0.3144, 0.7651], ["O", 0.8668, 0.4885, 0.9169], ["Si", 0.1533, 0.8258, 0.6963], ["O", 0.7449, 0.0676, 0.7691], ["Si", 0.2179, 0.2301, 0.9395], ["O", 0.6599, 0.2939, 0.6594], ["O", 0.842, 0.023, 0.7143], ["O", 0.1512, 0.0208, 0.8125], ["O", 0.6975, 0.3504, 0.9643], ["Si", 0.2772, 0.4322, 0.7904], ["O", 0.4654, 0.9901, 0.746], ["Si", 0.6965, 0.172, 0.7877], ["O", 0.7421, 0.7107, 0.7047], ["O", 0.9652, 0.9567, 0.9649], ["Si", 0.8259, 0.6224, 0.6971], ["O", 0.9368, 0.7356, 0.763], ["O", 0.7487, 0.469, 0.7154], ["N", 0.515, 0.1272, 0.7958], ["Si", 0.1548, 0.4997, 0.8502], ["O", 0.8612, 0.1671, 0.8789], ["N", 0.4607, 0.5367, 0.7939], ["O", 0.2374, 0.4809, 0.7592], ["Si", 0.7164, 0.0716, 0.9421], ["O", 0.981, 0.3945, 0.8483], ["O", 0.7333, 0.3379, 0.8688], ["Si", 0.1285, 0.0212, 0.848], ["N", 0.4898, 0.8392, 0.9008], ["O", 0.7027, 0.7646, 0.7698], ["N", 0.523, 0.7972, 0.7046], ["Si", 0.0882, 0.4404, 0.743], ["O", 0.9538, 0.8465, 0.9097], ["Si", 0.842, 0.0185, 0.6777], ["O", 0.5129, 0.4828, 0.9608], ["O", 0.3558, 0.9628, 0.9217], ["Si", 0.765, 0.4763, 0.8889], ["O", 0.8366, 0.6359, 0.9638], ["Si", 0.835, 0.6378, 0.8314], ["Si", 0.2463, 0.8044, 0.9374], ["Si", 0.5312, 0.6538, 0.764], ["O", 0.6632, 0.5378, 0.8298], ["O", 0.1271, 0.7292, 0.909], ["O", 0.8455, 0.1843, 0.9636], ["O", 0.9903, 0.5006, 0.9658], ["Si", 0.005, 0.1553, 0.8819], ["O", 0.1567, 0.9741, 0.7043], ["Si", 0.006, 0.6484, 0.7803], ["O", 0.1442, 0.2996, 0.867], ["O", 0.2967, 0.1632, 0.6618], ["N", 0.5074, 0.993, 0.6628], ["N", 0.3125, 0.6626, 0.6599], ["Si", 0.4261, 0.1038, 0.7619], ["O", 0.5163, 0.5623, 0.6665], ["Si", 0.4309, 0.8326, 0.7344], ["O", 0.9786, 0.2698, 0.7475], ["Si", 0.8452, 0.4934, 0.9527], ["O", 0.2846, 0.5636, 0.8756], ["O", 0.7805, 0.9709, 0.9268], ["O", 0.3871, 0.8928, 0.8292], ["O", 0.1515, 0.6514, 0.8473], ["O", 0.9947, 0.6975, 0.7057], ["Si", 0.4944, 0.0024, 0.9003], ["O", 0.721, 0.8666, 0.6603], ["Si", 0.8224, 0.2625, 0.8557], ["O", 0.017, 0.5019, 0.6579], ["Si", 0.5204, 0.5514, 0.8307], ["N", 0.7152, 0.1532, 0.8266], ["O", 0.0002, 0.0337, 0.6628], ["Si", 0.9334, 0.9668, 0.9301], ["N", 0.2924, 0.1549, 0.9596], ["Si", 0.5227, 0.0636, 0.8315], ["O", 0.2685, 0.1443, 0.865], ["O", 0.5394, 0.6913, 0.8499], ["Si", 0.501, 0.4765, 0.9241], ["Si", 0.8869, 0.0947, 0.749], ["O", 0.2588, 0.0612, 0.7613], ["O", 0.9004, 0.5635, 0.8087], ["Si", 0.1591, 0.505, 0.6731], ["Si", 0.4549, 0.6838, 0.8819], ["O", 0.4512, 0.7522, 0.7634], ["O", 0.51, 0.2519, 0.7415], ["N", 0.9688, 0.0099, 0.7687], ["N", 0.0608, 0.1297, 0.9161], ["N", 0.3402, 0.3386, 0.9116], ["Si", 0.3005, 0.3055, 0.8749], ["O", 0.6863, 0.1958, 0.7106], ["O", 0.1271, 0.4882, 0.7083], ["N", 0.3344, 0.7187, 0.9556], ["O", 0.1593, 0.221, 0.7108], ["N", 0.8133, 0.149, 0.6618], ["Si", 0.6624, 0.1556, 0.6751], ["Si", 0.0177, 0.7622, 0.8901], ["O", 0.4099, 0.4093, 0.8495], ["O", 0.1537, 0.8241, 0.9637], ["O", 0.5051, 0.5706, 0.7314], ["O", 0.6119, 0.7816, 0.9638], ["Si", 0.8695, 0.8276, 0.7793], ["Si", 0.1484, 0.0939, 0.7802], ["O", 0.8207, 0.621, 0.6601], ["O", 0.168, 0.325, 0.9616], ["O", 0.2145, 0.2611, 0.7885]]}, "definitions": "The barrier for holes is the channel's valence edge less the insulator's, and that for electrons is the insulator's conduction edge less the channel's. By our own rule, the glass's valence edge passes over one filled level for every 20 anions, which in oxides usually puts it 0.2 to 0.7 eV under the highest, and with nitrogen can put it further. Its conduction edge passes over up to as many empty levels that are spread over fewer than ten atoms.", "run_times": ["r²SCAN and HSE06 on the channel's crystal (8 atoms): 8 s on 16 vCPUs (Intel Xeon).", "melt, quench and vibrations of the glass with PET-MAD, 6 runs (121 atoms): 1,526 to 1,768 s each on 4 vCPUs (Intel Xeon).", "r²SCAN relaxation of the glass in the DFT code, 6 runs (121 atoms): 119 to 493 s each on 16 vCPUs (AMD EPYC, Intel Xeon).", "levels of the glass in the DFT code, once with HSE06 and twice with dielectric-dependent PBE0, 6 runs (121 atoms): 172 to 542 s each on 16 vCPUs (AMD EPYC, Intel Xeon).", "melt and quench of the insulator on the channel with PET-MAD, 10 runs (289 atoms): 867 to 2,066 s each on 16 vCPUs (AMD EPYC, Intel Xeon).", "r²SCAN relaxation of the stack in the DFT code, 10 runs (385 atoms): 132 to 628 s each on 16 vCPUs (AMD EPYC, Intel Xeon)."]}